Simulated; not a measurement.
{"formula": "Th2MgRuTl", "space_group": "P2_1/m", "property": "relaxed structure and formation energy", "method": {"name": "r²SCAN", "program": "our DFT code", "known_error": "On alloys and other crystals with few anions or none in our tests, it missed measured formation enthalpies by 0.05 eV per atom and volumes by 1.5% on average. Its competing phases and elements may have used any of our builds. Put on one zero, their energies agreed within 0.13 meV per atom in nine of ten, but about one magnetic run in fifty ended in another state."}, "notes": ["A learned potential took the relaxation's first steps, and DFT finished it. No distortion of lower symmetry was looked for, except any that an order of spins or orbitals brings, so the crystal may be unstable against one.", "The values with spin–orbit coupling rest on a further run, with no atom moved. All the others leave it out. In our tests on ThN and ThTe, the coupling raised the formation energy by 0.01 eV per atom in our DFT code, but by 0.06 and 0.03 in VASP.", "The hull is built from a list of measured and predicted phases of these elements, in the same method. Most of those were relaxed by a learned potential and then loosely by DFT, which in a few left the potential's cell as it was.", "In our tests the cohesive energies of 22 transition metals missed by 0.4 eV per atom on average, and a compound carries its elements' errors in proportion.", "In our tests the cohesive energies of Th to Cm missed by up to 1 eV per atom.", "Without spin–orbit coupling, which lowers free atoms of Tl, Pb, Bi and Po, the cohesive energy is too high.", "The states at the Fermi level are averaged over about 0.1 eV.", "A label such as Th1 counts that element's sites, in the structure's order.", "Our list of phases has no other structure of this formula, so none was compared.", "Thorium has no stable isotope, so this crystal is radioactive."], "structure": {"cell": {"a": 8.241, "b": 4.036, "c": 8.371, "beta": 108.1}, "sites": [["Th", "2e", 0.0115, 0.25, 0.2304], ["Th", "2e", 0.6596, 0.25, 0.4104], ["Mg", "2e", 0.3525, 0.25, 0.9326], ["Ru", "2e", 0.1181, 0.25, 0.6179], ["Tl", "2e", 0.6846, 0.25, 0.8239]], "relaxed_in": "r²SCAN", "before_relaxation": {"source": "a calculated one from the Alexandria database", "space_group": "P2_1/m", "cell": {"a": 8.311, "b": 4.002, "c": 8.443, "beta": 108.18}, "sites": [["Th", "2e", 0.0092, 0.25, 0.2283], ["Th", "2e", 0.6596, 0.25, 0.415], ["Mg", "2e", 0.3522, 0.25, 0.9272], ["Ru", "2e", 0.118, 0.25, 0.6159], ["Tl", "2e", 0.6848, 0.25, 0.8237]]}}, "values": {"formation_energy_eV_per_atom": -0.362, "energy_above_hull_meV_per_atom": 0, "cohesive_energy_eV_per_atom": 4.76, "band_gap_eV": 0.0, "states_at_fermi_level_per_eV_per_atom": 0.59, "unenhanced_sommerfeld_coefficient_mJ_per_K2_per_mol_of_atoms": 1.39, "density_g_per_cm3": 9.96, "volume_Å3_per_atom": 26.47, "magnetic_order": "none", "formation_energy_with_spin_orbit_eV_per_atom": -0.39, "band_gap_with_spin_orbit_eV": 0.0, "states_at_fermi_level_with_spin_orbit_per_eV_per_atom": 0.58, "dimensions_of_bonding": 3, "is_polar": false, "nearest_neighbours_Å": {"Mg–Ru": 2.74, "Th–Ru": 2.77, "Mg–Tl": 2.95}, "neighbours": {"Th1": "3 Ru (2 at 2.77 and 1 at 3.09 Å), 3 Tl (2 at 3.36 and 1 at 3.63 Å), 2 Mg at 3.52 Å and 5 Th (1 at 3.66, 2 at 3.92 and 2 at 4.04 Å)", "Th2": "2 Ru at 2.78 Å (93° apart), 3 Tl (1 at 3.40 and 2 at 3.54 Å), 2 Mg at 3.49 Å and 7 Th at 3.66 to 4.04 Å [1 more Ru at 3.64 Å]", "Mg": "1 Ru at 2.74 Å, 3 Tl (2 at 2.95 and 1 at 3.14 Å), 2 Mg at 3.09 Å and 4 Th (2 at 3.49 and 2 at 3.52 Å)", "Ru": "1 Mg at 2.74 Å, 5 Th (2 at 2.77, 2 at 2.78 and 1 at 3.09 Å) and 2 Ru at 3.06 Å", "Tl": "3 Mg (2 at 2.95 and 1 at 3.14 Å) and 6 Th at 3.36 to 3.63 Å"}, "lowest_mixture_of_other_formulas": [{"formula": "ThMgTl", "space_group": "P4/nmm", "share_of_atoms": 0.6, "formation_energy_eV_per_atom": -0.211, "structure_is_from": "Alexandria"}, {"formula": "ThRu", "space_group": "Cmcm", "share_of_atoms": 0.4, "formation_energy_eV_per_atom": -0.542, "structure_is_from": "the Materials Project"}], "energy_above_that_mixture_meV_per_atom": -19}, "notes_on_the_results": {"notes": ["The formation energy is relative to fcc Th, hcp Mg, hcp Ru and hcp Tl.", "No lower state came from starting with parallel or opposed spins."]}, "run_times": {"relaxation_and_ground_state": ["The learned potential PET-MAD, first guess at the structure, which DFT may not use (10 atoms): 14 s on 4 vCPUs (AMD EPYC).", "Our DFT code, r²SCAN single point, 3 runs (10 atoms): from 19 s (140 k-points, light settings) to 33 s (36 k-points, spin-polarised) on 4 vCPUs (Intel Xeon), summing to 71 s.", "Our DFT code, r²SCAN single point, 9 runs: from 9 s (10 atoms, 140 k-points, spin-polarised, light settings) to 57 s (20 atoms, 72 k-points, spin-polarised, light settings) on 16 vCPUs (Intel Xeon), summing to 3.4 min.", "Our DFT code, r²SCAN relaxation (10 atoms, 144 k-points, 8 steps): 13 s on 16 vCPUs (AMD EPYC).", "Our DFT code, r²SCAN single point with band energies (10 atoms, 168 k-points, bands at 261 k-points): 9 s on 16 vCPUs (AMD EPYC).", "Our DFT code, r²SCAN single point with density of states (10 atoms, 72 k-points, 576-point k-mesh for the density of states): 11 s on 16 vCPUs (Intel Xeon).", "Our DFT code, r²SCAN+SOC single point with density of states (10 atoms, 72 k-points, 576-point k-mesh for the density of states): 22 s on 16 vCPUs (AMD EPYC).", "Together these used 74 vCPU-minutes."]}}